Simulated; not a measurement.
{"formula": "CsCoF6", "space_group": "C2/m", "property": "magnetic ordering temperature, exchange couplings and magnons", "method": {"name": "r²SCAN+U (U = 2.3 eV on Co) fit to collinear orders' energies, with a classical Monte Carlo", "program": "The DFT code and UppASD 6.0.2", "known_error": "On oxides and fluorides with a U it was mostly too low, and came within a quarter of the measured ordering temperature for 7 of 9 in our first test but only 1 of 11 in a second, where it gave 0.1 to 2 times the measured one, and it was far too high for a ferromagnetic iodide."}, "notes": ["These values belong to the calculated collinear order, which may well not be the real one, and another order would have others.", "The couplings are from the energies of collinear orders, with the relaxed crystal held. 17 runs were made, in cells of up to 32 atoms. The k-meshes have 16 to 32 points.", "The Curie–Weiss temperature is much rougher than an ordering temperature, and can have the wrong sign where couplings compete.", "A coupling's neighbours are the number of such pairs that an atom of its first site has, on average.", "With the same couplings, quantum spins S would have mean-field and Curie–Weiss temperatures (S + 1)/S times as large as these classical ones.", "With a U the couplings and magnons may still be too strong. Classical spins order too low, which can hide that in the temperature.", "The remaining notes are on the crystal's structure and ground state.", "In our tests on five chlorides and bromides, the gap in r²SCAN with a U was up to 1.5 eV too narrow. We have tested no fluoride, whose gap may be several eV too narrow.", "r²SCAN+U can choose the wrong magnetic order, or give one to a crystal that really has none.", "With a U, an order of the d orbitals can distort a crystal far more than it really does."], "values": {"neel_temperature_K": null, "mean_field_temperature_K": 2.5, "curie_weiss_temperature_K": -2.2, "model_keeps_the_order": null, "magnon_bandwidth_meV": null, "mean_spins_with_what_they_induce_μB": {"Co": 2.0}, "chief_couplings": [{"pair": "Co–Co", "distance_Å": 5.53, "neighbours": 2, "spins": "opposed", "J_meV": -0.27}, {"pair": "Co–Co", "distance_Å": 5.71, "neighbours": 4, "spins": "half opposed", "J_meV": -0.01}, {"pair": "Co–Co", "distance_Å": 5.9, "neighbours": 4, "spins": "half opposed", "J_meV": 0.03}, {"pair": "Co–Co", "distance_Å": 6.1, "neighbours": 2, "spins": "parallel", "J_meV": 0.0}, {"pair": "Co–Co", "distance_Å": 8.18, "neighbours": 2, "spins": "opposed", "J_meV": -0.05}]}, "structure": {"cell": {"a": 9.983, "b": 5.535, "c": 6.098, "beta": 125.09}, "sites": [["Cs", "2a", 0, 0, 0], ["Co", "2d", 0, 0.5, 0.5], ["F", "4i", 0.4154, 0, 0.6864], ["F", "8j", 0.1398, 0.2778, 0.7102]], "relaxed_in": "r²SCAN+U (U = 2.3 eV on Co)", "starting_structure": "a calculated one, made by putting other elements into a structure from the Materials Project or the Crystallography Open Database and relaxing it with the learned potential PET-OMat"}, "ground_state": {"method": "r²SCAN+U", "program": "dft", "energy_above_hull_meV_per_atom": 0, "magnetic_order": "antiferromagnetic"}, "notes_on_the_results": {"notes": ["They are fitted to E = −Σ J e·e over pairs of unit vectors, so a positive J favours parallel spins. There are 7 couplings, out to 8.2 Å, which take in those of longer bonds. The fit misses the energies by 0.00 meV per spin, where those energies span 0.67 meV per spin.", "All of one atom's couplings add up to: Co +0.65 meV. In such a sum each counts as positive where it favours this order. In the model, parallel spins lie 0.61 meV per spin above this order, with the structure held.", "Cooled in UppASD, the model ends in another collinear order, under 0.01 meV per spin below this order. That gain is 0.5% of the cooled state's energy. In that state the Co–Co pairs at 5.90 Å that are opposed in this order have a mean cosine of +1.00, and the Co–Co pairs at 5.90 Å that are parallel in this order have a mean cosine of −1.00. The gain is under twice what the fit misses its own energies by, so it doesn't show which state is really lower.", "In a classical Monte Carlo (UppASD) the cooled state orders at 1.1 K, against 2.5 K in mean field. Since that state isn't the collinear order that was calculated, only the mean-field figure, which is nearly the same for both, is given as a value. In one direction the order has next to no stiffness, so the Monte Carlo's figure depends much on the shape of the sample that was simulated, and isn't given as a value.", "The remaining notes are on the crystal's structure and ground state.", "The crystal's relaxation began in space group R-3m with 8 atoms in the primitive cell, and didn't keep that symmetry."]}, "run_times": {"this_property": ["r²SCAN+U single point, 2 runs (16 atoms, 32 k-points, spin-polarised): 22 to 24 s each on 4 vCPUs (Intel Xeon).", "r²SCAN+U single point, 15 runs (32 atoms, 16 k-points, spin-polarised): 9 to 21 s each on 16 vCPUs (Intel Xeon), summing to 3.8 min.", "UppASD, classical Heisenberg Monte Carlo temperature scan with the model's ground state (2 spins and 14 couplings per cell, supercells of some thousands of spins): 25 s on 16 vCPUs (AMD EPYC).", "Together these used 71 vCPU-minutes."]}}